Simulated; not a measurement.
{"formula": "Cs10O3Br4", "space_group": "I4/mmm", "property": "effective masses", "method": {"name": "r²SCAN+rVV10 without spin–orbit coupling or phonons, as the bare bands' conductivity masses, averaged over each edge's carriers at 300 K", "program": "The DFT code and BoltzTraP2 26.3.1"}, "notes": ["A carrier's mass is the harmonic mean over directions.", "The distance to the next band is the least at one k-point, among the states within 0.1 eV of the edge.", "Values are capped at 50 mₑ. A heavier mass is only rough, and the interpolation's noise can make it far too light."], "caution": "Some of these results are doubtful; see the notes after them.", "structure": {"cell": {"a": 5.689, "c": 40.474}, "sites": [["Cs", "4c", 0, 0.5, 0], ["Cs", "4e", 0, 0, 0.0701], ["Cs", "4e", 0, 0, 0.2101], ["Cs", "8g", 0, 0.5, 0.137], ["O", "2a", 0, 0, 0], ["O", "4e", 0, 0, 0.1441], ["Br", "4e", 0, 0, 0.3033], ["Br", "4e", 0, 0, 0.4333]], "relaxed_in": "r²SCAN+rVV10", "starting_structure": "a calculated one from the Alexandria database"}, "values": {"electron_mass_mₑ": 0.43, "electron_masses_by_direction_mₑ": {"in the ab plane": 0.39, "along c": 0.53}, "electron_density_of_states_mass_mₑ": 0.41, "effective_density_of_conduction_states_at_300_K_per_cm3": 6.7e+18, "conduction_bottom_at": "Γ", "distance_to_the_next_conduction_band_eV": 0.23, "hole_mass_mₑ": 1.4, "hole_masses_by_direction_mₑ": {"in the ab plane": 0.94, "along c": "over 50"}, "hole_density_of_states_mass_mₑ": 5.9, "effective_density_of_valence_states_at_300_K_per_cm3": 3.6e+20, "valence_top_at": "Γ", "distance_to_the_next_valence_band_eV": 0.0}, "ground_state": {"method": "r²SCAN+rVV10", "program": "dft", "energy_above_hull_meV_per_atom": 62, "magnetic_order": "none"}, "notes_on_the_results": {"notes": ["Holes, whose edge lies at Γ: 0.94 mₑ in the ab plane and over 170 along c, with a harmonic mean of 1.41. Their density-of-states mass, with all bands and valleys, is 5.87 mₑ. Two bands meet at the edge, to within 5 meV.", "The gap of these bands, 0.89 eV, is well under HSE06's with spin–orbit coupling, 1.72, so their edges may be other states than the real ones, or have other shapes.", "The remaining notes are on the crystal's structure and ground state.", "At its size, the gap in r²SCAN+rVV10 is typically 20 to 40% too narrow, by our tests, and can be under half the real one."], "on_the_method": {"known_error": "These bands' gap is far from HSE06's, which our tests don't cover, and a light band's mass can then be off by a factor of two or more."}}, "run_times": {"this_property": ["r²SCAN+rVV10 single point with band energies, 6 runs (17 atoms, 49 k-points): from 14 s (bands at 15 k-points) to 75 s (bands at 320 k-points) on 16 vCPUs (Intel Xeon), summing to 4.6 min.", "r²SCAN+rVV10 single point with band energies (17 atoms, 49 k-points, bands at 1 k-point): 26 s on 4 vCPUs (Intel Xeon).", "BoltzTraP2, band interpolation and Boltzmann transport (17 atoms, 9 bands, 502 irreducible k-points): 9 s on 4 vCPUs (AMD EPYC).", "Together these used 76 vCPU-minutes."]}}